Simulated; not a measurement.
{"formula": "CaV2O6", "space_group": "C2/m", "property": "the electronic and static permittivities, Born charges and optical vibrations at Γ", "method": {"name": "the dielectric response, starting from the crystal as relaxed in r²SCAN0", "program": "our DFT code", "run_in": "r²SCAN0", "as_run": ["Our DFT code calculated the response to a field and the vibrations at Γ by perturbation theory in r²SCAN0, for the relaxed crystal. The force constants come from a coarser k-mesh than usual, and are corrected by the change that r²SCAN shows between the two."], "by_quantity": ["birefringence: r²SCAN0, of the electrons alone, at long wavelengths; in size", "refractive index: r²SCAN0, of the electrons alone, at long wavelengths"], "in_general": "Perturbation theory gives the electronic permittivity and, except in most magnets, the Born charges. Where it can't take the ground state's functional, another stands in. Harmonic vibrations give the ions' part. Against measurements, r²SCAN's electronic permittivity was typically 5% off (HSE06's 2%), at worst 31% high or 66% low, and the top frequency 3%. Across 120 crystals, r²SCAN's static permittivity was typically 4% off below 20, and 21% above. Our DFT code gives the electrons' response and force constants. A repeat uses VASP. Our own scripts take slopes where runs give only forces or Berry phases, impose symmetry and sum rules, find the modes, and apply Gonze and Lee's formulas."}, "notes": ["Our DFT code calculated the response to a field and the vibrations at Γ by perturbation theory in r²SCAN0, for the relaxed crystal. The force constants come from a coarser k-mesh than usual, and are corrected by the change that r²SCAN shows between the two."], "structure": {"cell": {"a": 10.123, "b": 3.624, "c": 7.079, "beta": 103.28}, "sites": [["Ca", "2a", 0, 0, 0], ["V", "4i", 0.2383, 0, 0.671], ["O", "4i", 0.0953, 0, 0.7306], ["O", "4i", 0.2448, 0, 0.3964], ["O", "4i", 0.362, 0, 0.8701]], "relaxed_in": "r²SCAN0", "starting_structure": "a calculated one from the Materials Project"}, "values": {"electronic_permittivity": 3.33, "static_permittivity": 9.9, "refractive_index": 1.824, "birefringence": 0.147, "lowest_optical_vibration_at_Γ_in_cm⁻¹": 120, "highest_vibration_at_Γ_without_the_longitudinal_shift_in_cm⁻¹": 1062, "highest_vibration_at_Γ_with_the_longitudinal_shift_in_cm⁻¹": 1117}, "notes_on_the_results": {"notes": ["Electronic permittivity ε∞, with the ions held: 3.63 along b, and from 3.09 to 3.26 in the plane of a and c, with a mean of 3.33. Well below the gap and above the vibrations, the mean gives a refractive index of 1.824, and the birefringence is 0.147.", "Born charges in e, as means over directions: Ca +2.85 (principal values +2.39, +3.06 and +3.09), V +4.31 (principal values +3.46, +3.91 and +5.57), O1 −1.50 (principal values −3.08, −0.79 and −0.63), O2 −2.31 (principal values −4.51, −1.95 and −0.48), O3 −1.93 (principal values −3.55, −1.47 and −0.76).", "Static permittivity, with the ions free and the cell held: 14.5 along b, and from 6.90 to 8.37 in the plane of a and c, with a mean of 9.91. Of the 6.59 that the ions add to the mean, 1.63 comes from the vibration at 355 cm⁻¹ (kinetic energy 73% O and 20% Ca), 1.14 from that at 504 cm⁻¹ (91% O) and 1.12 from that at 209 cm⁻¹ (79% Ca and 17% O). The lowest vibration that adds 0.1 or more is at 132 cm⁻¹ (82% O and 15% Ca), and adds 0.44. The polar vibrations' mean frequency, weighted by what each adds and taken over inverse squares, is 267 cm⁻¹.", "Optical vibrations at Γ, without the longitudinal shift, run from 120 to 1062 cm⁻¹, and number 24. The lowest one's kinetic energy is 63% O and 37% V, and the highest one's 79% O and 21% V. With the field that a long polar wave brings, the highest frequency in any direction is 1117 cm⁻¹, and that vibration's kinetic energy is 72% O and 27% V."]}, "run_times": {"this_calculation": ["Our DFT code, r²SCAN0 DFPT Γ-point phonons with their ground state (9 atoms, 60 k-points): 12 min on 16 vCPUs (AMD EPYC).", "Our DFT code, r²SCAN DFPT Γ-point phonons with their ground state, 2 runs (9 atoms): 9 s (60 k-points) and 10 s (100 k-points) on 16 vCPUs (AMD EPYC).", "Our DFT code, r²SCAN0 single point (9 atoms, 24 k-points): 7 s on 16 vCPUs (AMD EPYC).", "Our DFT code, r²SCAN0 DFPT permittivity and Born charges with their ground state (9 atoms, 24 k-points): 4.5 min on 16 vCPUs (Intel Xeon).", "Together these used 4.6 vCPU-hours."]}}